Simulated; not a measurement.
{"formula": "YCr6Ge6", "space_group": "Amm2", "property": "phonon-limited electrical resistivity", "method": {"name": "An attempt at harmonic phonons and their coupling to each spin's electrons by linear response in PBEsol, without spin–orbit coupling", "program": "dft", "known_error": "It leaves out magnons and disorder of the spins, and in our tests it gave 0.24 to 0.79 times the measured resistivities of seven magnets that are ordered at 300 K, and Fe's current a polarisation of 21%, against 77% measured in a film (arXiv:2412.20531)."}, "notes": ["It's in PBEsol since we don't run r²SCAN's linear response on magnets.", "The remaining notes are on the crystal's structure and ground state.", "r²SCAN can give a metal moments that are too large, or that the real one lacks, and can choose the wrong order.", "r²SCAN's large moments on Cr made several metals' volumes over 5% too large in our tests."], "caution": "The crystal's structure or ground state is in some doubt; see the notes after the results.", "structure": {"cell": {"a": 8.286, "b": 9.376, "c": 5.295}, "sites": [["Y", "2a", 0, 0, 0], ["Cr", "4c", 0.253, 0, 0.4798], ["Cr", "8f", 0.2508, 0.2437, 0.2621], ["Ge", "4c", 0.3473, 0, 0.9801], ["Ge", "4d", 0, 0.1619, 0.5073], ["Ge", "4e", 0.5, 0.1647, 0.5145]], "relaxed_in": "r²SCAN", "starting_structure": "a calculated one from the Materials Project"}, "values": {"resistivity_300K_microohm_cm": null}, "ground_state": {"method": "r²SCAN", "program": "dft", "energy_above_hull_meV_per_atom": 0, "magnetic_order": "antiferromagnetic"}, "notes_on_the_results": {"notes": ["No value is given. PBEsol loses its moments, so the response would be of another state than the ground state's. Either state may be the real one.", "The remaining notes are on the crystal's structure and ground state.", "The crystal's relaxation began in space group P6/mmm with 13 atoms in the primitive cell, and didn't keep that symmetry.", "A non-collinear magnetic order, of which none was calculated, is likely to be lower."]}, "run_times": {"this_property": ["PBEsol single point (26 atoms, 24 k-points, spin-polarised): 24 s on 4 vCPUs (AMD EPYC).", "PBEsol single point (26 atoms, 250 k-points, spin-polarised): 77 s on 16 vCPUs (Intel Xeon).", "PBEsol relaxation, 3 runs (26 atoms): from 24 s (250 k-points, 2 steps) to 53 s (90 k-points, spin-polarised, 8 steps) on 16 vCPUs (AMD EPYC), summing to 1.9 min.", "Together these used 53 vCPU-minutes."]}}